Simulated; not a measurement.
{"material": "a (100) superlattice of rutile TiO₂ and HfO₂, with 7 and 1 planes of cations in turn, stress-free", "wanted": "its permittivity, soft modes and gap, as a capacitor's dielectric", "series": ["a (100) superlattice of rutile TiO₂ and another oxide, with 7 and 1 planes of cations in turn, stress-free: that oxide changes", "a (hkl) superlattice of rutile TiO₂ and HfO₂, with 7 and 1 planes of cations in turn, stress-free: the layers' plane changes", "a (100) superlattice of rutile TiO₂ and HfO₂, stress-free: the number of planes of each changes"], "method": "Plane-wave PAW DFT in VASP 6.6.1 (a patched build, r10), at 0 K and without spin, in a neutral periodic cell, Ti₁₄Hf₂O₃₂. It has a cutoff of 600 eV, mostly the GW potentials, a correction for Pulay stress, and 24 k-points, moved a quarter of a step off Γ. The learned potential PET-MAD searched for distortions from 34 shaken starts, and PBEsol relaxed its lowest 2 minima and went on from the lowest. Each functional relaxed the atoms and the lattice itself, and went on downhill wherever a vibration at Γ was unstable, alone or with a strain, whose stiffness was taken from the learned potential. So only distortions with this cell's period were tried. Force constants are by central differences: along all 141 directions in PBEsol, and along the soft and polar ones (22 in r²SCAN+rVV10 and 20 in the LDA) in the others, with PBEsol's between the rest. Optical permittivities and Born charges are by perturbation theory, which VASP doesn't have for meta-GGAs. So each permittivity that is labelled r²SCAN+rVV10 has that functional's structure and forces, but PBEsol's optical part and Born charges on that structure. For fields of 1 MV/cm, the atoms are relaxed at fixed strain under the field's forces on their zero-field Born charges, with the symmetry that the field leaves. Gaps are on a finer mesh through Γ. A hybrid's is for the r²SCAN+rVV10 structure, as PBEsol's gap there plus the hybrid's change from it on a coarse mesh. The dielectric-dependent hybrid is PBE0 with its share of exact exchange set to 1 over PBEsol's mean optical permittivity there.", "definitions": "Permittivities are relative and at fixed strain, for one domain with classical ions at 0 K, and have no part from moving walls, hopping defects or carriers. a, b and c are the conventional axes of the ideal rutile structure, as this cell deforms them. Where it shears them, values along a, b and c are along the three perpendicular directions that lie nearest to them. A mean is a third of the trace. A numerical range is for every force constant being 0.1 eV/Å² stiffer or softer, and a permittivity is given as over a value where a direction that carries a dipole is too flat to resolve. The permittivity between two fields is the change in electric displacement over the change in field, each applied to the relaxed cell. An axis's soft mode is the lowest transverse vibration that gives at least a tenth of the ions' permittivity along it, or else the one that gives most. Where several give about a tenth, a slight change in the forces can change which that is. A negative frequency is an imaginary one. A polar distortion is one that allows a polarisation which the ions on their ideal sites wouldn't, and may be only a dopant's off-centring. Shifts are from the nearest ideal sites, less the anions' mean shift. Their polarisation has no part from the electrons, and includes that of the atoms that move around a dopant or vacancy, which isn't ferroelectricity. Space groups hold within 0.012 Å, and coordinations are Hoppe's effective ones. A cell's framework is the bonds of the cations on Ti's sites, up to 1.3 times each one's mean length. The cell counts as its phase while it keeps most of the ideal framework's bonds, gains few others, and keeps roughly its shape, so it may be tilted, distorted, or rebuilt around a dopant.", "known_errors": ["Against measurements, where the first method is judged by marks that were set beforehand. In these checks alone, a cell with any polar distortion counts as having a 1/ε of 0, since none of the measured crystals is ferroelectric.", "1/ε of rutile, anatase, SnO₂ and GeO₂ at room temperature, in r²SCAN+rVV10, PBEsol and the LDA: 7 values are off by a mean 27%, 31% and 21%, or with signs −23%, −31% and −19% (mark 20%). That misses.", "1/ε of rutile, titanates and BaZrO₃ under 50 K, in r²SCAN+rVV10, PBEsol and the LDA: 6 values are off by a mean 32%, 49% and 31%, or with signs −27%, −49% and −2.7% (mark 20%). That misses.", "1/ε between undoped oxides or their axes, in r²SCAN+rVV10, PBEsol and the LDA: 20 changes are off by 23%, 24% and 26% of their mean size (mark 50%); the sign is right in 20, 20 and 20 of 20 (mark 80%). That passes. Scored again afterwards, with each polar cell's own permittivity: 20 changes are off by 24%, 26% and 26% of their mean size; the sign is right in 20, 19 and 20 of 20.", "SrTiO₃'s permittivity between ±1 MV/cm at room temperature, from a fit that is probably extrapolated, and which of two directions in rutile a field lowers more, in r²SCAN+rVV10, PBEsol and the LDA: 1 value is off by 39%, 54% and 17%, or with signs 39%, 54% and 17% (mark 30%); the sign is right in 1, 1 and 1 of 1 (mark 100%). That misses.", "Undoped oxides' soft modes at room temperature, in r²SCAN+rVV10, PBEsol and the LDA: 11 values are off by a mean 17%, 27% and 15%, or with signs −14%, −27% and −9% (mark 15%). That misses.", "Undoped oxides' lattice constants at room temperature, in r²SCAN+rVV10, PBEsol and the LDA: 12 values are off by a mean 0.2%, 0.3% and 1.2%, or with signs −0.2%, −0.3% and −1.2% (mark 0.5%). That passes.", "Undoped oxides' optical permittivity, which for the first method is PBEsol's on its structure, in r²SCAN+rVV10, PBEsol and the LDA: 7 values are off by a mean 15%, 16% and 15%, or with signs 15%, 16% and 15% (mark 10%). That misses.", "Undoped oxides' gaps, mostly optical ones, in HSE06, the dielectric-dependent hybrid, r²SCAN+rVV10, PBEsol and the LDA: 18 values are off by a mean 8%, 6%, 29%, 42% and 40%, or with signs −2.6%, 3.0%, −29%, −42% and −40% (mark 10%); 11 changes are off by 38%, 20%, 38%, 48% and 43% of their mean size (mark 50%); the sign is right in 10, 11, 10, 9 and 10 of 11 (mark 80%). That passes.", "No superlattice has a check against measurements.", "Undoped rutile TiO₂ is much too soft here. Its permittivity in r²SCAN+rVV10 is about 270 along a and 440 along c, against a measured 90 and 167 at room temperature, and 115 and 251 at 4 K (Samara and Peercy). So it probably turns polar too readily with strain or dopants. In PBEsol even the stress-free crystal distorts, by its vibration at (½, ½, ¼), which the real one doesn't.", "A ferroelectric cell's permittivity is that of one frozen domain. So a dopant or strain that makes it more polar can lower it here, and yet raise it at room temperature, by bringing the Curie point nearer. No such permittivity has a check against measurements.", "A finer k-mesh moved a soft mode's force constant by up to 0.1 eV/Å² in rutile, anatase and SrTiO₃, which is about 3% of a permittivity of 100, and 30% of one of 1,000. Equivalent axes can differ by as much. Four cases were repeated whole on finer meshes, which moved their gaps by under 1%.", "In the first 63 repeats in Quantum ESPRESSO, with other potentials, PBEsol's 1/ε differed by a median 3%. Soft crystals differed more: KTaO₃'s permittivity was about 330 here and 2,500 there, and BaO's 109 and 75.", "The learned potential slightly favours polar forms. Of the first 135 cells that were searched again from another seed, two ended lower, by 1 and 4 meV per formula unit. "], "doubts": ["Some of these results are doubtful; see the notes after them."], "static_permittivity_normal_to_the_layers": {"PBEsol": 116, "LDA": 124}, "optical_permittivity_along_a_b_c": {"PBEsol": [6.86, 6.93, 7.94], "LDA": [7.08, 7.15, 8.34]}, "normal to the layers": {"static_permittivity's_numerical_range": {"PBEsol": [112, 120], "LDA": [119, 128]}, "permittivity_between_fields_of_±1_MV_per_cm": {"PBEsol": 120, "LDA": 119}, "polarisation_gained_in_each_field_uC_per_cm2": {"PBEsol": [10.52, 10.52], "LDA": [10.44, 10.44]}, "energy_stored_in_each_field_J_per_cm3": {"PBEsol": [5.34, 5.34], "LDA": [5.13, 5.13]}}, "its_share_of_the_ions'_permittivity": {"PBEsol": [0.56, 0.11, 0.15], "LDA": [0.5, 0.76, 0.2]}, "the_cell's_lowest_and_highest_optical_vibration_per_cm": {"PBEsol": [57, 817]}, "gap_eV": {"PBEsol": 2.0, "LDA": 1.91, "HSE06": 3.48, "dielectric-dependent hybrid": 3.13}, "dielectric-dependent_hybrid's_share_of_exact_exchange": 0.133, "space_group": {"r²SCAN+rVV10": "P2/m", "PBEsol": "P2, with a polar distortion", "LDA": "P2/m"}, "a_b_c_A": {"PBEsol": [4.623, 4.617, 2.986], "LDA": [4.581, 4.575, 2.959]}, "angles_deg": {"PBEsol": [90.0, 90.0, 90.1], "LDA": [90.0, 90.0, 90.0]}, "volume_per_formula_unit_A3": {"PBEsol": 31.87, "LDA": 31.01}, "polarisation_of_the_ions'_shifts_by_formal_charges_uC_per_cm2": {"PBEsol": 16.2, "LDA": 0.0}, "notes_on_the_results": {"doubts": ["The cell has a polar distortion in PBEsol but not in r²SCAN+rVV10 and the LDA, so their static permittivities lie on opposite sides of a polar instability.", "In PBEsol the cell is polar, so its permittivity may be a frozen ferroelectric's, and far from that at room temperature."]}, "run_times": ["a search with the learned potential PET-MAD (48 atoms): 275 s on 16 vCPUs (AMD EPYC).", "PBEsol relaxation in VASP, 4 runs (48 atoms): 678 to 2,236 s each on 32 vCPUs (AMD EPYC, Intel Xeon).", "PBEsol forces on displaced atoms in VASP, 20 runs (48 atoms): 1,178 to 3,497 s each on 32 vCPUs (AMD EPYC, Intel Xeon).", "r²SCAN+rVV10 relaxation in VASP, 3 runs (48 atoms): 3,269 to 4,557 s each on 32 vCPUs (AMD EPYC, Intel Xeon).", "PBEsol permittivity and Born charges by perturbation theory in VASP, 2 runs (48 atoms): 7,524 to 8,696 s each on 32 vCPUs (AMD EPYC).", "r²SCAN+rVV10 forces on displaced atoms in VASP, 9 runs (48 atoms): 1,606 to 2,200 s each on 32 vCPUs (AMD EPYC, Intel Xeon).", "r²SCAN+rVV10 relaxation under constant forces in VASP (48 atoms): 3,434 s on 32 vCPUs (Intel Xeon).", "r²SCAN+rVV10 levels on a fine mesh in VASP (48 atoms): 969 s on 32 vCPUs (AMD EPYC).", "PBEsol relaxation under constant forces in VASP (48 atoms): 1,391 s on 32 vCPUs (AMD EPYC).", "PBEsol levels on a fine mesh in VASP, 2 runs (48 atoms): 788 to 974 s each on 32 vCPUs (AMD EPYC).", "LDA relaxation in VASP, 2 runs (48 atoms): 2,134 to 2,673 s each on 32 vCPUs (AMD EPYC).", "LDA forces on displaced atoms in VASP, 4 runs (48 atoms): 1,908 to 2,116 s each on 32 vCPUs (AMD EPYC, Intel Xeon).", "LDA permittivity and Born charges by perturbation theory in VASP (48 atoms): 13,658 s on 32 vCPUs (AMD EPYC).", "LDA relaxation under constant forces in VASP (48 atoms): 1,632 s on 32 vCPUs (AMD EPYC).", "LDA levels on a fine mesh in VASP (48 atoms): 653 s on 32 vCPUs (AMD EPYC).", "HSE06 single point in VASP (48 atoms): 6,077 s on 32 vCPUs (AMD EPYC).", "dielectric-dependent hybrid single point in VASP (48 atoms): 3,649 s on 32 vCPUs (Intel Xeon)."]}